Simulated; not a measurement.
{"formula": "Ni2PtCu", "space_group": "I-4m2", "property": "magnetocrystalline anisotropy and orbital moments", "method": {"name": "r²SCAN with spin–orbit coupling, in the projected form, by second variation, summed by tetrahedra", "program": "dft", "known_error": "On 20 ferromagnetic metals in our tests, given their measured structures and orders, it had the measured easy direction for 16 and the anisotropy constant within a factor of two for 10, but another order can reverse its sign. r²SCAN has no unique form for spins that can tilt. On 60 random magnets with small cells, in the DFT code but with smearing, older PAW data and coarser k-meshes, the spin–orbit part in its multicollinear form, which we trust less, differed from the projected form's by a median of 21%, and had the other sign for 6. In the projected form, second variation came within 10% of self-consistent runs for 56 of the 58 of those that had both."}, "notes": ["The anisotropy field is 2K/M, the magnetic hardness is √(K/μ₀M²), and the bound on the energy product is for a coercivity as large as that field.", "With so heavy an element, second variation can be a third off a self-consistent result.", "The anisotropy is for 0 K, and includes the dipolar energy. We haven't tested the orbital moments against measurements.", "An element's sites are numbered as they come in the structure.", "The remaining notes are on the crystal's structure and ground state.", "r²SCAN can give a metal moments that are too large, or that the real one lacks, and can choose the wrong order."], "values": {"anisotropy_constant_MJ_per_m3": 0.51, "anisotropy_energy_meV_per_magnetic_atom": 0.077, "easy_axis": "c", "direction_is_clear_of_the_k_point_error": true, "anisotropy_field_T": 2.9, "magnetic_hardness_parameter": 1.82, "bound_on_the_energy_product_kJ_per_m3": 38, "spin_magnetisation_T": 0.44, "orbital_moments_μB": {"spins along c": {"Ni1": -0.008, "Ni2": 0.058, "Pt": 0.086, "Cu": -0.001}, "spins along [110]": {"Ni1": 0.026, "Ni2": 0.029, "Pt": 0.103, "Cu": -0.005}}}, "structure": {"cell": {"a": 3.667, "c": 7.189}, "sites": [["Ni", "2a", 0, 0, 0], ["Ni", "2c", 0, 0.5, 0.25], ["Pt", "2b", 0, 0, 0.5], ["Cu", "2d", 0, 0.5, 0.75]], "relaxed_in": "r²SCAN", "starting_structure": "a calculated one from the Alexandria database"}, "ground_state": {"method": "r²SCAN", "program": "dft", "energy_above_hull_meV_per_atom": 33, "magnetic_order": "ferromagnetic"}, "notes_on_the_results": {"notes": ["Spin–orbit coupling is added to the collinear state by second variation. In r²SCAN the spin moments within atomic spheres are Ni1 0.75, Ni2 0.92, Pt 0.27 μB.", "The easy axis is c. Spins at right angles to it, along [110], cost 0.077 meV per magnetic atom more, so K = 0.51 MJ/m³, to within about 0.16 from the k-points and how they are summed.", "In meV per magnetic atom, the energy along [110] less that along c is made of +0.076 from spin–orbit coupling in second variation with smearing, +0.000 from removing the smearing and +0.001 from the dipolar fields between the atoms (without a sample's shape). Half the change in each element's spin–orbit energy is Ni −0.014, Pt +0.093, Cu −0.006. That splits what two elements cause together equally between them, and would add up to the first part if second order were exact.", "Orbital moments are means over a site's atoms, projected on orthogonalised (Löwdin) atomic orbitals, in second variation, and positive where parallel to the atom's spin.", "The dipolar part is summed over the spin density of the run without spin–orbit coupling. It leaves out each atom's field on itself, taking an atom to be all the points that lie nearest to it.", "In its projected form, r²SCAN sees the spin density only along the direction that is being tested, so a tilt of the spins away from that direction has no exchange field.", "The finest k-mesh has 23,328 points. The directions' energies are summed on it by tetrahedra, which have no smearing but converge more slowly with the k-mesh. The density, the spin and orbital moments and the elements' shares have a Gaussian smearing of 0.1 eV. The PAW data and the cutoff, of 627 eV, are the defaults of the DFT code."]}, "run_times": {"this_property": ["r²SCAN single point (4 atoms, 864 k-points, spin-polarised): 15 s on 4 vCPUs (Intel Xeon).", "NumPy and SciPy, dipolar sum over the spin density: 1 s on 4 vCPUs (Intel Xeon).", "r²SCAN single point with force-theorem magnetic anisotropy, continued from the converged state, 2 runs (4 atoms, 864 k-points, spin-polarised): 1.9 min (6,912-point k-mesh for the non-self-consistent bands) and 4.3 min (23,328-point k-mesh for the non-self-consistent bands) on 4 vCPUs (Intel Xeon).", "Together these used 26 vCPU-minutes."]}}